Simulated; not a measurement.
{"formula": "Y2Co17C", "space_group": "C2/m", "property": "relaxed structure and formation energy", "method": {"name": "r²SCAN", "program": "dft", "known_error": "On magnetic metals in our tests, it missed measured formation enthalpies by 0.08 eV per atom and volumes by 2% on average. Its competing phases and elements may have used any of our builds. Put on one zero, their energies agreed within 0.13 meV per atom in nine of ten, but about one magnetic run in fifty ended in another state."}, "notes": ["A learned potential took the relaxation's first steps, and DFT finished it. No distortion of lower symmetry was looked for, except any that an order of spins or orbitals brings, so the crystal may be unstable against one.", "The hull is built from a list of measured and predicted phases of these elements, in the same method. Most of those were relaxed by a learned potential and then loosely by DFT, which in a few left the potential's cell as it was.", "In our tests the cohesive energies of 22 transition metals missed by 0.4 eV per atom on average, and a compound carries its elements' errors in proportion.", "The states at the Fermi level are averaged over about 0.1 eV.", "A label such as Co1 counts that element's sites, in the structure's order.", "The formation energy is relative to hcp Y (ferromagnetic in r²SCAN, unlike the real metal; the moments lower that metal by about 40 meV per Y atom), ferromagnetic fcc Co (lower in r²SCAN than its usual form) and graphite.", "Our list of phases has no other structure of this formula, so none was compared.", "The relaxed crystal is itself among the listed phases, one from the Materials Project.", "r²SCAN puts the magnetic metals Cr, Fe and Co too low in energy beside many of their compounds, so one that has been made can seem unstable, most of all where that element is among its competing phases. In our tests, the formation energies of CoSb, Co₂P, Zr₂Co, HfCo₂, FeGe, FeSi and Cr₃Si lay about 0.1 to 0.2 eV per atom above measured ones, but those of Pt's alloys with Cr or Fe (CrPt₃, FePt, FePt₃ and Fe₃Pt) lay about as far below.", "r²SCAN can give a metal moments that are too large, or that the real one lacks, and can choose the wrong order."], "values": {"formation_energy_eV_per_atom": -0.039, "energy_above_hull_meV_per_atom": 54, "cohesive_energy_eV_per_atom": 4.85, "band_gap_eV": 0.0, "states_at_fermi_level_per_eV_per_atom": 0.78, "unenhanced_sommerfeld_coefficient_mJ_per_K2_per_mol_of_atoms": 1.83, "density_g_per_cm3": 8.09, "volume_Å3_per_atom": 12.23, "magnetic_order": "ferromagnetic", "kind_of_order_is_decided_in_this_method": true, "net_moment_μB_per_formula_unit": 28.56, "dimensions_of_bonding": 3, "is_polar": false, "nearest_neighbours_Å": {"Co–C": 1.86, "Co–Co": 2.29, "Y–C": 2.45}, "neighbours": {"Y": "1 C at 2.45 Å and 19 Co at 2.93 to 3.26 Å", "Co1 and Co2": "10 Co at 2.36 to 2.59 Å and 2 Y at 3.21 to 3.26 Å", "Co3": "1 C at 1.86 Å, 10 Co at 2.37 to 2.64 Å and 2 Y at 3.08 Å", "Co4": "13 Co at 2.29 to 2.66 Å and 1 Y at 3.04 Å", "Co5": "1 C at 1.87 Å, 9 Co at 2.42 to 2.64 Å and 3 Y (1 at 3.04, 1 at 3.10 and 1 at 3.12 Å)", "Co6": "9 Co at 2.39 to 2.59 Å and 3 Y (1 at 2.97, 1 at 3.09 and 1 at 3.25 Å)", "Co7": "10 Co at 2.36 to 2.66 Å and 2 Y at 2.93 and 3.04 Å [distorted icosahedron]", "C": "4 Co (2 at 1.86 and 2 at 1.87 Å) and 2 Y at 2.45 Å [CCo₄Y₂ octahedron]"}, "shortest_distances_of_other_pairs_Å": {"Y–Y": 3.76}, "lowest_mixture_of_other_formulas": [{"formula": "YCo11", "space_group": "I4_1/amd", "share_of_atoms": 0.9, "formation_energy_eV_per_atom": -0.06, "structure_is_from": "our own calculations"}, {"formula": "YCoC2", "space_group": "Cc", "share_of_atoms": 0.1, "formation_energy_eV_per_atom": -0.387, "structure_is_by_analogy": true}], "energy_above_that_mixture_meV_per_atom": 54}, "structure": {"cell": {"a": 9.454, "b": 8.436, "c": 6.216, "beta": 99.2}, "sites": [["Y", "4i", 0.3415, 0, 0.1476], ["Co", "2a", 0, 0, 0], ["Co", "4f", 0.25, 0.25, 0.5], ["Co", "4h", 0, 0.279, 0.5], ["Co", "4i", 0.0938, 0, 0.4041], ["Co", "4i", 0.344, 0, 0.65], ["Co", "8j", 0.0981, 0.2435, 0.1531], ["Co", "8j", 0.1438, 0.1429, 0.7897], ["C", "2d", 0, 0.5, 0.5]], "relaxed_in": "r²SCAN", "before_relaxation": {"source": "a calculated one from the Materials Project", "space_group": "C2/m", "cell": {"a": 9.452, "b": 8.429, "c": 6.279, "beta": 98.81}, "sites": [["Y", "4i", 0.3399, 0, 0.1457], ["Co", "2a", 0, 0, 0], ["Co", "4f", 0.25, 0.25, 0.5], ["Co", "4h", 0, 0.2818, 0.5], ["Co", "4i", 0.0957, 0, 0.4021], ["Co", "4i", 0.3458, 0, 0.6467], ["Co", "8j", 0.1013, 0.2436, 0.1504], ["Co", "8j", 0.1433, 0.1422, 0.7871], ["C", "2d", 0, 0.5, 0.5]]}}, "run_times": {"relaxation_and_ground_state": ["The learned potential PET-OMat, first guess at the structure, which DFT may not use (20 atoms): 8 s on 4 vCPUs (Intel Xeon).", "r²SCAN single point (20 atoms, 48 k-points, spin-polarised): 39 s on 4 vCPUs (Intel Xeon).", "r²SCAN single point, 36 runs (20 atoms): from 5 s (180 k-points, light settings) to 2.2 min (336 k-points, spin-polarised) on 16 vCPUs, summing to 26 min.", "r²SCAN relaxation, 4 runs (20 atoms, 180 k-points, spin-polarised): from 32 s (7 steps) to 4.7 min (12 steps) on 16 vCPUs, summing to 6.5 min.", "r²SCAN single point with band energies, 2 runs (20 atoms, 384 k-points, bands at 133 k-points, spin-polarised): 2.0 to 2.2 min each on 16 vCPUs (Intel Xeon).", "Together these used 9.7 vCPU-hours."]}}